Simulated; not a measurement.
{"formula": "ZnInGaSe2S2", "space_group": "P1", "property": "Pockels effect", "method": {"name": "r²SCAN perturbation theory for χ⁽²⁾, the Raman tensors, the Born charges and the vibrations at Γ, in a clamped cell at 0 K and at low optical frequency", "program": "The DFT code, with our own scripts for combining those by Veithen, Gonze and Ghosez's formula", "known_error": "In our tests on ten bulk crystals with gaps over 1.5 eV in r²SCAN, a main entry was typically 16% from the measured one and 0.6 to 1.3 times it, but three or four times off against films of AlN and GaN, and other entries were rougher."}, "notes": ["r is in Voigt's notation, with x along a, y along b and z normal to both. Symmetry gives the entries that aren't listed, and all change sign in the inverted crystal.", "Each largest value is over all polarisations of the light and directions of the field. The field's sense, which isn't given, is the one that makes r positive, and its parts' signs follow that.", "A field E changes the refractive index n by −n³rE/2.", "The electrons' and the ions' parts are given for the six largest entries only.", "The remaining notes are on the crystal's structure and ground state.", "The gap in r²SCAN is typically 20 to 30% too narrow, by our tests."], "caution": "Some of these results are doubtful; see the notes after them.", "values": {"largest_r_pm_per_V": 4.22, "largest_n3r_pm_per_V": 62.7, "largest_n3r_over_the_permittivity_along_the_field_pm_per_V": 6.54, "of_the_largest_r": {"light_polarised": "at θ = 52° from z and φ = 46° from x", "field": "at θ = 54° from z and φ = 49° from x", "electrons_part_pm_per_V": 3.26, "ions_part_pm_per_V": 0.96, "clamped_permittivity_along_the_field": 9.65, "vibrations_that_give_most": [{"frequency_cm-1": 196, "part_pm_per_V": -0.64, "kinetic_energy": "63% on Se and 20% on Zn"}, {"frequency_cm-1": 297, "part_pm_per_V": 0.33, "kinetic_energy": "87% on S"}]}, "of_the_largest_n3r_over_the_permittivity": {"light_polarised": "at θ = 51° from z and φ = −51° from x", "field": "at θ = 60° from z and φ = −42° from x", "refractive_index": 2.465, "r_pm_per_V": 4.04, "electrons_part_pm_per_V": 3.19, "ions_part_pm_per_V": 0.85, "clamped_permittivity_along_the_field": 9.24, "vibrations_that_give_most": [{"frequency_cm-1": 83, "part_pm_per_V": 0.97, "kinetic_energy": "41% on Se, 24% on In, 13% on Ga, 12% on Zn and 11% on S"}, {"frequency_cm-1": 196, "part_pm_per_V": -0.51, "kinetic_energy": "63% on Se and 20% on Zn"}]}, "r_pm_per_V": {"r41": -3.51, "r52": -3.49, "r63": -3.14, "r43": -0.5, "r11": -0.44, "r53": -0.42, "r32": -0.35, "r51": 0.31, "r13": 0.29, "r22": -0.28, "r12": 0.23, "r21": 0.22, "r61": 0.2, "r33": 0.17, "r31": -0.17, "r42": -0.15, "r23": -0.12, "r62": 0.04}, "electrons_parts_pm_per_V": {"r41": -2.72, "r52": -2.76, "r63": -2.79, "r43": -0.3, "r11": -0.23, "r53": -0.2}, "ions_parts_pm_per_V": {"r41": -0.79, "r52": -0.73, "r63": -0.36, "r43": -0.2, "r11": -0.21, "r53": -0.23}, "refractive_indices_for_light_polarised": {"at θ = 79° from z and φ = 173° from x": 2.439, "at θ = 73° from z and φ = 80° from x": 2.457, "at θ = 20° from z and φ = −65° from x": 2.472}}, "structure": {"cell": {"a": 5.621, "b": 5.655, "c": 6.658, "alpha": 114.23, "beta": 114.99, "gamma": 89.98}, "sites": [["Zn", "1a", 0, 0, 0], ["In", "1a", 0.5017, 0.485, 0.0029], ["Ga", "1a", 0.7406, 0.2396, 0.5015], ["Se", "1a", 0.105, 0.6188, 0.7211], ["Se", "1a", 0.9079, 0.8836, 0.2812], ["S", "1a", 0.3746, 0.3548, 0.2643], ["S", "1a", 0.6311, 0.1052, 0.7382]], "relaxed_in": "r²SCAN", "starting_structure": "a calculated one from the Open Quantum Materials Database"}, "ground_state": {"method": "r²SCAN", "program": "dft", "energy_above_hull_meV_per_atom": 18, "magnetic_order": "none"}, "notes_on_the_results": {"notes": ["The electrons' response keeps r²SCAN's own gap, which is about 2.0 eV on its k-mesh, though a mesh can miss the band edges. The cell is clamped, as above its acoustic resonances, so the part that a piezoelectric strain adds is left out.", "The product n³r is largest for about the same light and field as r.", "The k-points, the basis and the real-space grids leave an error of up to about 9% of the largest entry of χ⁽²⁾ or of the Raman tensors. That is the program's own bound, whose part from the k-points was 2 to 25 times the true error in our tests."]}, "run_times": {"this_property": ["r²SCAN DFPT Raman tensors and χ⁽²⁾ with their ground state (7 atoms, 4×4×4 k-mesh, 6×6×6 k-mesh for the field's response in a reduced basis): 15 min on 16 vCPUs (AMD EPYC).", "r²SCAN DFPT Γ-point phonons, permittivity and Born charges with their ground state (7 atoms, 100 k-points, 144-point k-mesh for the field's response in a reduced basis): 6.2 min on 16 vCPUs (AMD EPYC).", "Together these used 5.6 vCPU-hours."]}}